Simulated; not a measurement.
{"formula": "Sb2Se3", "space_group": "Pnma", "property": "point defect", "of": {"defect": "interstitial Sb"}, "method": {"name": "HSE06 supercell at one k-point, with the atoms relaxed from where r²SCAN+rVV10 left them after a search in PBEsol, and corrected for its size, with r²SCAN+rVV10's changes of energy in a larger supercell of 120 atoms", "program": "VASP 6.6.1, with our DFT code for the band gap and the permittivities, and pydefect 0.10.1 for the correction", "known_error": "This sort of defect wasn't checked systematically, but donors' levels deeper than 0.1 eV were 0.3 eV from measured ones on average, and anion vacancies' 0.5 eV; those tests had no larger supercell and no relaxation in the hybrid."}, "notes": ["Charges from +3 to −1 were calculated, in a supercell of 60 atoms whose images lie 11.6 Å apart. There, at one mean-value k-point, away from Γ, VASP relaxed 45 defect structures with PBEsol, and then, with r²SCAN+rVV10, the best at each charge that the defect held. A relaxation stops, often at its first step in the second functional, once it is predicted to gain under 4 meV more in the first or 8 meV in the second, and that gain is counted. One that runs out of steps may have up to 50 meV left. The size correction (after Kumagai and Oba) uses a static permittivity of 13 to 111 by axis.", "The search stops at a charge of +3, though the defect has more electrons to lose. So a level may be missing where the Fermi level is low.", "Each charge's spin was chosen in PBEsol, at a k-point that splits degenerate levels, so a higher one may be the true one. Only its likeliest places were calculated, so a lower one may have been missed. Only the nearest neighbours are listed, so longer bonds may be left out.", "The remaining notes are on the crystal's structure and ground state.", "Without spin–orbit coupling, a narrow gap in r²SCAN+rVV10 of a compound of Sb, Te, Hg or Tl can be too wide as well as too narrow."], "caution": "Some of these results are doubtful; see the notes after them.", "structure": {"cell": {"a": 12.011, "b": 3.989, "c": 11.603}, "sites": [["Sb", "4c", 0.0302, 0.25, 0.1709], ["Sb", "4c", 0.3552, 0.25, 0.9615], ["Se", "4c", 0.0531, 0.25, 0.6287], ["Se", "4c", 0.2104, 0.25, 0.306], ["Se", "4c", 0.3721, 0.25, 0.5542]], "relaxed_in": "r²SCAN+rVV10", "starting_structure": "a measured one from the Crystallography Open Database"}, "values": {"host_band_gap_eV": 1.45, "stable_charges": null, "transition_levels": [{"charges": "+3/+1", "above_valence_band_eV": 0.64, "below_conduction_band_eV": 0.81}, {"charges": "+1/-1", "above_valence_band_eV": 1.11, "below_conduction_band_eV": 0.34}]}, "ground_state": {"method": "r²SCAN+rVV10", "program": "our DFT code", "energy_above_hull_meV_per_atom": 0, "magnetic_order": "none"}, "notes_on_the_results": {"notes": ["VASP then relaxed the perfect cell and five of the defect's structures in HSE06, on the same lattice but without dispersion forces. The perfect cell's atoms moved by up to 0.05 Å, which gained 0.25 eV, and the defect's structures were given the same moves beforehand. The valence-band top is the perfect cell's highest level, moved by r²SCAN's step from its k-point to the true top. The gap of 1.45 eV is HSE06's by our DFT code on r²SCAN's structure, plus the 0.04 eV by which relaxing widened it at the cell's k-point. These values leave out spin–orbit coupling, which narrows the ground state's gap by 0.08 eV.", "The study in r²SCAN has these doubts. A separate search, for the crystal's doping limits, found this defect lower in the first supercell, with a formation energy at the valence-band top of −1.06 eV at a charge of +5. So which charges are stable isn't settled, nor is any level or energy that this undercuts. The hybrid started only from its structures, so a level beside a charge of +5 isn't settled here either.", "With r²SCAN+rVV10, VASP also relaxed the states that are stable or nearly so in a larger supercell, of 120 atoms whose images lie 16.7 Å apart, and corrected them likewise. That changed their energies by +0.22 eV at +3, +0.02 eV at +2, −0.12 eV at +1, +0.05 eV at 0 and +0.10 eV at −1. HSE06 wasn't run in that cell, and its energies at those charges are given the same changes. A still larger cell might move a level by up to as much again, either way.", "As the Fermi level rises through the gap, the defect's charge seems to go from +3 to +1, then −1. (+3/+1) lies 0.64 eV above the valence-band top and 0.81 eV below the conduction-band bottom. It takes more than one electron at once (negative U), and there the charge +2 lies 0.13 eV higher. (+1/−1) lies 1.11 eV above the valence-band top and 0.34 eV below the conduction-band bottom. It takes more than one electron at once (negative U), and there the charge 0 lies 0.32 eV higher.", "Counting from the valence-band top, the study from r²SCAN+rVV10's energies, in HSE06's gap of 1.41 eV on r²SCAN's structure, has (+3/+1) at 0.58 eV; (+1/−1) at 0.97 eV.", "At a charge of +3, it has 5 Se at 2.76 to 2.91 Å and 1 Sb at 2.87 Å, and one Sb atom has moved 0.9 Å away from it. At a charge of +1, it has 3 Se at 2.54 to 2.86 Å and 1 Sb at 2.84 Å, and one Sb atom has moved 1.4 Å away from it. At a charge of −1, it has 3 Se at 2.59 to 3.07 Å and 1 Sb at 2.80 Å, and one Sb atom has moved 1.4 Å away from it.", "The defect's own relaxation in HSE06 gained 0.04 eV at +3, 0.05 eV at +2, 0.06 eV at +1, 0.05 eV at 0 and 0.10 eV at −1.", "The following capture's numbers are only for information, and aren't settled, since one of its two states isn't counted as stable. At a charge of +2 the defect can capture a hole from the valence-band top, which frees 0.76 eV. The atoms then rearrange, by 61.5 amu^½ Å in mass-weighted distance, and give 0.35 eV to phonons, so the emission peaks at 0.41 eV. Of that relaxation, 0.07 eV is the correction for the cell's size, mostly for the ions' polarisation beyond it. The motion and its forces are only those within the cell. An atom moves by 1.5 Å or more, so that distance is too long if a like site lies nearer. By the forces that set off that motion, the phonons' mean energy is 12 meV, and so the Huang–Rhys factor is 29. That makes the band 0.15 eV wide at half its height in the cold, and 0.32 eV at 300 K. The two states' parabolas cross 0.12 eV up, which is the classical barrier to capture without light. Any error in HSE06's gap passes into these energies. This capture is at the level (+3/+2), 0.76 eV above the valence-band top and 0.68 eV below the conduction-band bottom. That isn't among the levels above, since the state at a charge of +2 misses being stable by 0.13 eV where it comes nearest. In that state, with one unpaired electron and 46% of the atoms' spin on one Sb and one Se, it has 3 Se at 2.56 to 2.98 Å and 1 Sb at 2.92 Å."]}, "run_times": {"this_property": ["Our DFT code, r²SCAN single point (20 atoms, 20 k-points): 16 s on 4 vCPUs (AMD EPYC).", "Our DFT code, r²SCAN single point (20 atoms, 84 k-points): 13 s on 16 vCPUs (AMD EPYC).", "Our DFT code, r²SCAN single point with band energies, 3 runs (20 atoms, 20 k-points): from 10 s (bands at 41 k-points) to 18 s (bands at 59 k-points) on 16 vCPUs (AMD EPYC), summing to 44 s.", "Our DFT code, r²SCAN single point with band energies (20 atoms, 32 k-points, bands at 4 k-points): 24 s on 4 vCPUs (AMD EPYC).", "Our DFT code, HSE06 single point with band energies (20 atoms, 32 k-points, bands at 4 k-points): 4.3 min on 32 vCPUs (AMD EPYC).", "Our DFT code, r²SCAN DFPT Γ-point phonons, permittivity and Born charges with their ground state (20 atoms, 40 k-points, 240-point k-mesh for the density and further k-points of its own for the field's response): 8.1 min on 16 vCPUs (AMD EPYC).", "Our DFT code, r²SCAN DFPT Γ-point phonons with their ground state (20 atoms, 162 k-points): 3.9 min on 16 vCPUs (AMD EPYC).", "pydefect, finite-size charge corrections, 56 runs: 2 to 4 s each on 4 vCPUs, summing to 2.5 min.", "Its runs, timed or not, include those on the perfect crystal, and the semilocal search for the defect's structures."]}}